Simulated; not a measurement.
{"formula": "Ti2IrAuAl2", "space_group": "P-6m2", "property": "a calculation that gave no result", "of": {"calculation": "magnetocrystalline anisotropy", "settings": {"functional": "r2SCAN", "self-consistent": false}}, "method": {"name": "magnetocrystalline anisotropy, for the crystal as relaxed in r²SCAN", "program": "dft"}, "notes": ["The remaining notes are on the crystal's structure and ground state.", "r²SCAN can give a metal moments that are too large, or that the real one lacks, and can choose the wrong order."], "structure": {"cell": {"a": 4.408, "c": 5.56}, "sites": [["Ti", "2g", 0, 0, 0.2308], ["Ir", "1c", "1/3", "2/3", 0], ["Au", "1f", "2/3", "1/3", 0.5], ["Al", "1d", "1/3", "2/3", 0.5], ["Al", "1e", "2/3", "1/3", 0]], "relaxed_in": "r²SCAN", "starting_structure": "a calculated one from the Open Quantum Materials Database"}, "ground_state": {"method": "r²SCAN", "program": "dft", "energy_above_hull_meV_per_atom": 58, "magnetic_order": "antiferromagnetic"}, "notes_on_the_results": {"notes": ["The anisotropy is not settled, since the spins' response to spin–orbit coupling could not be solved."]}, "run_times": {"this_calculation": ["r²SCAN single point with force-theorem magnetic anisotropy, stopped by an error (12 atoms, 324 k-points, spin-polarised): 41 s on 16 vCPUs (AMD EPYC)."]}}